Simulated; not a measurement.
{"formula": "K4Y3ScO8", "space_group": "R-3m", "property": "orbital make-up of the electronic states", "method": {"name": "r²SCAN, with Löwdin's projections of the states", "program": "our DFT code", "known_error": "In our tests on 61 crystals, our DFT code and VASP agreed within 0.05 eV on a centre and 1 point on a share nine times in ten, but another choice of orbitals often changes a share by 10 to 60% of itself, and typically moves a centre by 0.1 eV, or by 0.3 for an early metal's d and 0.7 for a metal's p."}, "notes": ["Our DFT code projects the states on free atoms' orbitals, made orthogonal by Löwdin's method, and our own script averages over energy, so counts and shares are approximate.", "A shell's centre is the mean energy of the middle 80% of its filled states, over all its element's atoms, and its marks are the means around their 10% and 90% points. Its count includes its share of the bonds, so a formally empty shell has one too.", "What a shell has below the lowest energy that is counted, as in the 2s bands of N, O and F, is left out, so its count can be short.", "Energies are from the valence-band top, and states are counted down to −12 eV, or −17 for K 3p. A shell may have gaps between its marks, so its centre is a mean and needn't be a level. Weight in a distant band can pull a mark far out, and the centre too.", "The shares of the highest filled and the lowest empty state are means over any states that are degenerate with them. Those within 0.3 eV can differ, since a flatter band nearby can outweigh that state.", "The rest of the states lies in shells that aren't named, such as most elements' outer s, or in no orbital, as between the atoms. Most metals' empty p shells aren't projected on, so their neighbours' counts and shares take in part of that weight.", "The d shells of Y and Sc are wide enough to take in part of the neighbours' states, so their weight in the filled states can be too high.", "The remaining notes are on the crystal's structure and ground state.", "The gap in r²SCAN is typically 20 to 30% too narrow, by our tests."], "values": {"filled_shells": {"K 3p": {"electrons_per_atom": 6.0, "centre_eV": -12.23, "lower_mark_eV": -12.8, "upper_mark_eV": -11.9}, "Y 4d": {"electrons_per_atom": 1.2, "centre_eV": -1.67, "lower_mark_eV": -2.4, "upper_mark_eV": -0.8}, "Sc 3d": {"electrons_per_atom": 1.2, "centre_eV": -1.55, "lower_mark_eV": -2.2, "upper_mark_eV": -0.8}, "O 2p": {"electrons_per_atom": 5.1, "centre_eV": -1.12, "lower_mark_eV": -2.1, "upper_mark_eV": -0.2}}, "shares_within_0.3_eV_of_the_valence_band_top_percent": {"O 2p": 95, "Y 4d": 1, "the rest": 4}, "shares_within_0.3_eV_of_the_conduction_band_bottom_percent": {"Y 4d": 39, "Sc 3d": 27, "O 2p": 7, "the rest": 27}, "shares_of_the_highest_filled_state_percent": {"O 2p": 98, "the rest": 2}, "shares_of_the_lowest_empty_state_percent": {"Sc 3d": 36, "Y 4d": 32, "O 2p": 7, "the rest": 25}}, "structure": {"cell": {"a": 6.796, "c": 18.522}, "sites": [["K", "3a", 0, 0, 0], ["K", "9e", 0.5, 0, 0], ["Y", "9d", 0.5, 0, 0.5], ["Sc", "3b", 0, 0, 0.5], ["O", "6c", 0, 0, 0.2291], ["O", "18h", 0.1604, 0.8396, 0.561]], "relaxed_in": "r²SCAN", "starting_structure": "a calculated one from the Alexandria database"}, "ground_state": {"method": "r²SCAN", "program": "our DFT code", "energy_above_hull_meV_per_atom": 17, "magnetic_order": "none"}, "notes_on_the_results": {"notes": ["The highest energy at which K 3p holds most of the states is −11.84 eV, and the next band begins 8.95 eV above that."]}, "run_times": {"this_property": ["Our DFT code, r²SCAN single point with density of states (16 atoms, 5×5×5 k-mesh, 10×10×10 k-mesh for the density of states): 32 s on 16 vCPUs (Intel Xeon)."]}}